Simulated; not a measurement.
{"series": "F between the atoms in GaAs, at each charge, as a scatterer of heat", "what_changes": "the charge", "about": "These values are gathered from the members' own records, and the series may have further members that aren't given here. A pair of members is compared in the methods that have both. The methods disagree on it if two put it in opposite orders, each by more than any stated margin, and it's otherwise too close to tell if one is within that margin. Signs are counted likewise. A percentage is null where the mean size is within the margin. Agreement between methods doesn't show that they're right.", "quantities": [{"quantity": "the thermal resistivity that 1e20 defects per cm³ add at 300 K, in m K/kW", "methods_and_checks": ["Each value is from VASP's force constants in that method, our T-matrix for one defect, and phono3py's Boltzmann equation, with our own sum over the three lowest branches. HSE06 and PBEsol take part of their force constants from r²SCAN, so the three aren't independent. Scattering by free carriers is left out, and for dopants that give them the measured added resistivity is typically four times r²SCAN's. For other impurities r²SCAN's is typically off by a factor of 1.6, either way. Both missed our pass mark of 1.5. Defects nearly always lower the conductivity, so the tally of signs says little here."], "members": [{"member": "a charge of +1", "note": "It's rough in r²SCAN, for a reason that its own record gives.", "r²SCAN": 17.5}, {"member": "a charge of −1", "r²SCAN": 17.0, "HSE06": 16.0, "PBEsol": 17.3}]}, {"quantity": "the fall in the conductivity, as a mean over directions, at 300 K with 1e20 defects per cm³, in per cent", "methods_and_checks": ["Each value is from VASP's force constants in that method, our T-matrix for one defect, and phono3py's Boltzmann equation, with our own sum over the three lowest branches. HSE06 and PBEsol take part of their force constants from r²SCAN, so the three aren't independent. Scattering by free carriers is left out, and for dopants that give them the measured added resistivity is typically four times r²SCAN's. For other impurities r²SCAN's is typically off by a factor of 1.6, either way. Both missed our pass mark of 1.5. Defects nearly always lower the conductivity, so the tally of signs says little here."], "members": [{"member": "a charge of +1", "note": "It's rough in r²SCAN, for a reason that its own record gives.", "r²SCAN": 43.1}, {"member": "a charge of −1", "r²SCAN": 42.3, "HSE06": 43.0, "PBEsol": 38.9}]}]}